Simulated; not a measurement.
{"formula": "Na2Ba2UO2S4", "space_group": "P-1", "property": "orbital make-up of the electronic states", "method": {"name": "r²SCAN, with Löwdin's projections of the states", "program": "our DFT code", "known_error": "In our tests on 61 crystals, our DFT code and VASP agreed within 0.05 eV on a centre and 1 point on a share nine times in ten, but another choice of orbitals often changes a share by 10 to 60% of itself, and typically moves a centre by 0.1 eV, or by 0.3 for an early metal's d and 0.7 for a metal's p."}, "notes": ["Our DFT code projects the states on free atoms' orbitals, made orthogonal by Löwdin's method, and our own script averages over energy, so counts and shares are approximate.", "A shell's centre is the mean energy of the middle 80% of its filled states, over all its element's atoms, and its marks are the means around their 10% and 90% points. Its count includes its share of the bonds, so a formally empty shell has one too.", "What a shell has below the lowest energy that is counted, as in the 2s bands of N, O and F, is left out, so its count can be short.", "Energies are from the valence-band top, and states are counted down to −12 eV, or −17 for Ba 5p. A shell may have gaps between its marks, so its centre is a mean and needn't be a level. Weight in a distant band can pull a mark far out, and the centre too.", "In reality the 5f states of U are much changed by spin–orbit coupling and by correlation, which are left out, so their figures are only a rough guide.", "The shares of the highest filled and the lowest empty state are means over any states that are degenerate with them. Those within 0.3 eV can differ, since a flatter band nearby can outweigh that state.", "The rest of the states lies in shells that aren't named, such as most elements' outer s, or in no orbital, as between the atoms. Most metals' empty p shells aren't projected on, so their neighbours' counts and shares take in part of that weight.", "The empty d shell of Ba is projected on for the shares, and not for the counts.", "The d shells of Ba and U are wide enough to take in part of the neighbours' states, so their weight in the filled states can be too high.", "These states are calculated without spin–orbit coupling, which would split Ba 5p.", "The remaining notes are on the crystal's structure and ground state.", "The gap in r²SCAN is typically 20 to 30% too narrow, by our tests."], "structure": {"cell": {"a": 6.394, "b": 6.744, "c": 6.793, "alpha": 81.21, "beta": 67.13, "gamma": 72.77}, "sites": [["Na", "2i", 0.1291, 0.4063, 0.2104], ["Ba", "2i", 0.4187, 0.8095, 0.3247], ["U", "1a", 0, 0, 0], ["O", "2i", 0.2353, 0.0845, 0.0445], ["S", "2i", 0.1016, 0.1988, 0.6177], ["S", "2i", 0.319, 0.6576, 0.8196]], "relaxed_in": "r²SCAN", "starting_structure": "a measured one from the Crystallography Open Database"}, "values": {"filled_shells": {"Ba 5p": {"electrons_per_atom": 6.0, "centre_eV": -11.69, "lower_mark_eV": -12.2, "upper_mark_eV": -10.4}, "U 6d": {"electrons_per_atom": 2.3, "centre_eV": -3.83, "lower_mark_eV": -10.3, "upper_mark_eV": -1.5}, "U 5f": {"electrons_per_atom": 2.7, "centre_eV": -2.03, "lower_mark_eV": -3.5, "upper_mark_eV": -0.5}, "O 2p": {"electrons_per_atom": 4.6, "centre_eV": -3.72, "lower_mark_eV": -4.4, "upper_mark_eV": -2.0}, "S 3p": {"electrons_per_atom": 5.0, "centre_eV": -1.05, "lower_mark_eV": -2.1, "upper_mark_eV": -0.2}}, "shares_within_0.3_eV_of_the_valence_band_top_percent": {"S 3p": 86, "O 2p": 4, "U 5f": 3, "Ba 5d": 3, "U 6d": 1, "the rest": 3}, "shares_within_0.3_eV_of_the_conduction_band_bottom_percent": {"U 5f": 97, "S 3p": 1, "Ba 5d": 1}, "shares_of_the_highest_filled_state_percent": {"S 3p": 94, "Ba 5d": 3, "the rest": 2}, "shares_of_the_lowest_empty_state_percent": {"U 5f": 97, "Ba 5d": 2}}, "ground_state": {"method": "r²SCAN", "program": "our DFT code", "energy_above_hull_meV_per_atom": 0, "magnetic_order": "none"}, "notes_on_the_results": {"notes": ["The highest energy at which Ba 5p holds most of the states is −11.41 eV, and the next band begins 0.25 eV above that."]}, "run_times": {"this_property": ["Our DFT code, r²SCAN single point with density of states, 2 runs (11 atoms, 80 k-points, 810-point k-mesh for the density of states): 40 to 51 s each on 16 vCPUs (AMD EPYC).", "Of these, the runs added for the analysis of the shells (methods run: r²SCAN) used 11 vCPU-minutes.", "Of these, the runs added for the analysis of the band edges (methods run: r²SCAN) used 14 vCPU-minutes.", "A calculation may also rest on runs that weren't added for it."]}}